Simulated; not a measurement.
{"formula": "La2Ni4GeP3", "space_group": "P4mm", "property": "optical response and colour of a metal", "method": {"name": "r²SCAN", "program": "dft", "known_error": "In our tests on 21 metals, its reflectance near 633 nm missed the measured one by 4 percentage points in the median, but by 19 to 28 in copper, TiN and AuAl₂, and in an earlier test by 38 in VN."}, "notes": ["The spectrum is that of independent particles, without local fields or spin–orbit coupling. The free electrons' damping isn't calculated, but taken as 0.1 eV. The transitions between bands are smeared by 0.1 eV, and their lifetimes, which would smooth peaks and dips, are left out.", "A reflectance is a flat surface's at normal incidence, and the colour is that of its mirror reflection in daylight. They and ε are means over polarisations. The film is free-standing and has that mean ε, and the sunlight is AM1.5G. The sphere is far smaller than the wavelength, and a value for a range is a mean over photon energy.", "r²SCAN misplaces the f levels of La, so the transitions from or to them are unreliable.", "The lowest plasmon is taken as the first energy at which ε₁ rises through zero with an ε₂ under 2, or under 5 if that zero is sharp. The strongest peak of energy loss can lie far higher. Over 8 eV ε₁ often grazes zero, so the plasmon can be many eV wide, and another zero could have counted. Its energy hasn't been tested against measurement."], "structure": {"cell": {"a": 4.034, "c": 9.778}, "sites": [["La", "1a", 0, 0, 0], ["La", "1b", 0.5, 0.5, 0.4888], ["Ni", "2c", 0.5, 0, 0.2436], ["Ni", "2c", 0.5, 0, 0.7542], ["Ge", "1a", 0, 0, 0.6273], ["P", "1a", 0, 0, 0.3595], ["P", "1b", 0.5, 0.5, 0.1332], ["P", "1b", 0.5, 0.5, 0.8579]], "relaxed_in": "r²SCAN", "starting_structure": "a calculated one from the Materials Project"}, "values": {"unscreened_plasma_energy_of_free_electrons_eV": 4.03, "least_unscreened_plasma_energy_over_polarisations_eV": 3.9, "polarisation_of_plasmon_and_onset": "none, as they are those of the mean ε", "lowest_plasmon_eV": 16.11, "interband_onset_eV": null, "reflectance_percent": {"450 nm": 40, "550 nm": 46, "633 nm": 53, "650 nm": 53}, "permittivity_at_633_nm": {"ε1": -0.89, "ε2": 15}, "interband_ε2": {"0.5 eV": 42, "0.75 eV": 30, "1 eV": 26, "1.25 eV": 19, "1.5 eV": 20, "2 eV": 14, "3 eV": 11, "5 eV": 9.8}, "plasmonic_quality_−ε1/ε2_at_633_nm": 0.06, "colour_CIELAB": {"L*": 74, "a*": 7, "b*": 8, "C*": 10}, "sunlight_absorbed_by_an_opaque_piece_percent": 47, "daylight_through_a_10_nm_film_percent": 37, "width_of_hyperbolic_range_eV": 0.0, "absorption_of_a_small_sphere_in_water_um2_per_um3": {"400 to 700 nm": 19, "700 to 1350 nm": 6.4}, "mean_interband_ε2_from_800_to_2500_nm": 26}, "ground_state": {"method": "r²SCAN", "program": "dft", "energy_above_hull_meV_per_atom": 34, "magnetic_order": "none"}, "notes_on_the_results": {"notes": ["The free electrons' plasma energy is 4.03 eV (3.9 across c and 4.3 along c). The mean ε₁ first rises through zero at 1.37 eV, but with an ε₂ of 18 that is too damped to count as a plasmon. The lowest zero that is sharp, or has little loss, is the plasmon at 16.11 eV.", "Up to 8 eV, the mean ε₂ of the transitions between bands has a local peak of 10 at 5.3 eV. It is already over 1 at 0.3 eV, the lowest energy that is looked at, so no onset is given. A clear window, in which it stays under 1 just above the plasmon, is looked for only where the plasmon lies under 5 eV.", "At 633 nm, by axis, ε is 3.5 + 16i across c and −9.6 + 12i along c. Depending on the polarisation, it reflects 47% across c and 66% along c, a contrast of 19 points.", "Between 0.5 and 5 eV, a small sphere of it in water absorbs with its most prominent peak at 3.77 eV, where its cross-section for each volume is 35 μm² per μm³ and ε is 1.3 + 7.7i for the polarisation that absorbs most. The sphere's plasmon needs ε₁ near −3.5 and a small ε₂.", "From 5.41 eV to 6.66 eV, ε₁ is negative for one polarisation and positive for another, and that is the widest of several such stretches. But to count as hyperbolic it has to be larger in size than ε₂ in both, and no such range is 0.05 eV wide. Within that stretch it comes nearest at 5.96 eV, where ε is 2.9 + 8.3i across c and −2.3 + 9.4i along c."]}, "run_times": {"this_property": ["r²SCAN single point with independent-particle optics (10 atoms, 384 k-points, 192-point k-mesh for the optics, 156 bands, k·p interpolation between the k-points): 97 s on 4 vCPUs (AMD EPYC)."]}}